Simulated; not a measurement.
{"formula": "NaCoZr2F11", "space_group": "C2/m", "property": "electronic permittivity and Born charges", "method": {"name": "HSE06 perturbation theory, with the ions held, on the structure from r²SCAN+U (U = 2.3 eV on Co), in its magnetic order and averaged over that order's domains", "program": "dft", "known_error": "In our tests of HSE06 on 15 magnetic insulators, beside four in which it gave no value or didn't finish, the electronic permittivity was typically 6% from the measured one, and no crystal's mean error was much over 10%, except in two compounds of Eu, whose values were 20 and 51% too high."}, "notes": ["The indices and the reflectance, at normal incidence, hold well below the gap and above the vibrations, and the polarisability is by Clausius and Mossotti's relation. A single permittivity is a mean over directions, and the single index and the reflectance follow from the mean electronic permittivity. The principal indices are listed lowest first, and the birefringence is their spread.", "Tensors have x along a and y in the plane of a and b, and a Born tensor is that of the atom at its site's listed position, with a row for each direction of the field. An element's sites are numbered in the structure's order.", "The remaining notes are on the crystal's structure and ground state.", "In our tests on five chlorides and bromides, the gap in r²SCAN with a U was up to 1.5 eV too narrow. We have tested no fluoride, whose gap may be several eV too narrow.", "r²SCAN+U can choose the wrong magnetic order, or give one to a crystal that really has none."], "caution": "Some of these results are doubtful; see the notes after them.", "values": {"electronic_permittivity": 2.15, "refractive_index": 1.47, "principal_refractive_indices": [1.461, 1.467, 1.474], "birefringence": 0.012, "reflectance_below_the_gap": 0.036, "electronic_polarisability_Å3_per_formula_unit": 14.2, "electronic_permittivity_tensor": [[2.14, 0, -0.01], [0, 2.15, 0], [-0.01, 0, 2.17]], "born_charges_e": [{"site": "Na", "mean": 1.17, "tensor": [[1.2, 0, 0.04], [0, 1.24, 0], [0.07, 0, 1.07]]}, {"site": "Co", "mean": 2.46, "tensor": [[2.5, 0, 0.19], [0, 2.58, 0], [0.1, 0, 2.3]]}, {"site": "Zr", "mean": 4.64, "tensor": [[4.6, 0, -0.21], [0, 4.41, 0], [-0.17, 0, 4.92]]}, {"site": "F1", "mean": -1.26, "tensor": [[-0.99, 0, 0.89], [0, -0.62, 0], [0.88, 0, -2.18]]}, {"site": "F2", "mean": -1.16, "tensor": [[-0.81, 0, 0.51], [0, -0.94, 0], [0.52, 0, -1.72]]}, {"site": "F3", "mean": -1.22, "tensor": [[-2.04, 0, -0.69], [0, -0.66, 0], [-0.68, 0, -0.97]]}, {"site": "F4", "mean": -1.1, "tensor": [[-1.68, 0, -0.49], [0, -0.65, 0], [-0.51, 0, -0.95]]}, {"site": "F5", "mean": -1.17, "tensor": [[-0.71, -0.23, 0.16], [-0.25, -1.88, 0.53], [0.16, 0.45, -0.93]]}]}, "structure": {"cell": {"a": 9.134, "b": 6.704, "c": 7.792, "beta": 116.32}, "sites": [["Na", "2a", 0, 0, 0], ["Co", "2c", 0, 0, 0.5], ["Zr", "4i", 0.4943, 0, 0.7646], ["F", "2d", 0, 0.5, 0.5], ["F", "4g", 0, 0.328, 0], ["F", "4i", 0.2467, 0, 0.6502], ["F", "4i", 0.2672, 0, 0.1078], ["F", "8j", 0.0167, 0.2039, 0.3109]], "relaxed_in": "r²SCAN+U (U = 2.3 eV on Co)", "starting_structure": "a measured one from the Crystallography Open Database"}, "ground_state": {"method": "r²SCAN+U", "program": "dft", "energy_above_hull_meV_per_atom": 6, "magnetic_order": "antiferromagnetic", "kind_of_order_is_decided_in_this_method": false}, "notes_on_the_results": {"notes": ["The structure's stability wasn't tested in HSE06. In r²SCAN+U a vibration at Γ is imaginary, at 60i cm⁻¹.", "The remaining notes are on the crystal's structure and ground state.", "The magnetic order is undecided, since the lowest states are too close to rank with confidence.", "The gap depends on the order: in r²SCAN+U and on the same k-points, another state, with a net moment of 3.0 μB per formula unit, has a gap that is 0.06 eV narrower."]}, "run_times": {"this_property": ["HSE06 single point (30 atoms, 6 k-points, spin-polarised): 18 min on 16 vCPUs (AMD EPYC).", "HSE06 DFPT permittivity and Born charges with their ground state (30 atoms, 6 k-points, further k-points of its own for the field's response, spin-polarised): 4.0 min on 32 vCPUs (AMD EPYC).", "Together these used 7.0 vCPU-hours."]}}